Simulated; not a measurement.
{"formula": "KTb(C2O4)(SO4)·H2O", "space_group": "P2_1/c", "property": "orbital make-up of the electronic states", "method": {"name": "r²SCAN+rVV10, with Löwdin's projections of the states", "program": "our DFT code", "known_error": "In our tests on 61 crystals, our DFT code and VASP agreed within 0.05 eV on a centre and 1 point on a share nine times in ten, but another choice of orbitals often changes a share by 10 to 60% of itself, and typically moves a centre by 0.1 eV, or by 0.3 for an early metal's d and 0.7 for a metal's p."}, "notes": ["Our DFT code projects the states on free atoms' orbitals, made orthogonal by Löwdin's method, and our own script averages over energy, so counts and shares are approximate.", "A shell's centre is the mean energy of the middle 80% of its filled states, over all its element's atoms, and its marks are the means around their 10% and 90% points. Its count includes its share of the bonds, so a formally empty shell has one too.", "Energies are from the valence-band top, and states are counted down to −12 eV, or −17 for K 3p. A shell may have gaps between its marks, so its centre is a mean and needn't be a level. Weight in a distant band can pull a mark far out, and the centre too.", "The shares of the highest filled and the lowest empty state are means over any states that are degenerate with them. Those within 0.3 eV can differ, since a flatter band nearby can outweigh that state.", "The rest of the states lies in shells that aren't named, such as most elements' outer s, or in no orbital, as between the atoms. Most metals' empty p shells aren't projected on, so their neighbours' counts and shares take in part of that weight.", "The d shell of Tb is wide enough to take in part of the neighbours' states, so its weight in the filled states can be too high.", "The remaining notes are on the crystal's structure and ground state.", "Tb is calculated as trivalent, with its 4f electrons held in the core, so their moment and levels are left out. Its PAW file is pslibrary's, regenerated with an added f projector that was set by agreement with VASP.", "Tb's filled 4f level can really lie above the anions' bands, and narrow the gap greatly.", "The gap in r²SCAN+rVV10 is usually too narrow, unless a real 4f level lies inside it."], "caution": "Some of these results are doubtful; see the notes after them.", "structure": {"cell": {"a": 6.518, "b": 8.475, "c": 14.455, "beta": 112.95}, "sites": [["K", "4e", 0.037, 0.1504, 0.3021], ["Tb", "4e", 0.3302, 0.2441, 0.5854], ["H", "4e", 0.0334, 0.0375, 0.9199], ["H", "4e", 0.2678, 0.0341, 0.9158], ["C", "4e", 0.3659, 0.5338, 0.7327], ["C", "4e", 0.4118, 0.0383, 0.7794], ["S", "4e", 0.2631, 0.6657, 0.0274], ["O", "4e", 0.0541, 0.7432, 0.961], ["O", "4e", 0.175, 0.0938, 0.9434], ["O", "4e", 0.2172, 0.0511, 0.1705], ["O", "4e", 0.2461, 0.006, 0.5027], ["O", "4e", 0.2637, 0.1284, 0.7236], ["O", "4e", 0.3001, 0.6879, 0.1333], ["O", "4e", 0.3479, 0.6088, 0.8037], ["O", "4e", 0.3943, 0.5533, 0.3449], ["O", "4e", 0.4502, 0.7366, 0.0082]], "relaxed_in": "r²SCAN+rVV10", "starting_structure": "a calculated one from the Materials Project"}, "values": {"filled_shells": {"K 3p": {"electrons_per_atom": 6.0, "centre_eV": -11.14, "lower_mark_eV": -11.3, "upper_mark_eV": -10.9}, "Tb 5d": {"electrons_per_atom": 1.2, "centre_eV": -4.19, "lower_mark_eV": -7.8, "upper_mark_eV": -1.0}, "H 1s": {"electrons_per_atom": 0.4, "centre_eV": -7.16, "lower_mark_eV": -8.1, "upper_mark_eV": -4.5}, "C 2p": {"electrons_per_atom": 1.8, "centre_eV": -6.51, "lower_mark_eV": -10.8, "upper_mark_eV": -2.8}, "S 3p": {"electrons_per_atom": 1.2, "centre_eV": -5.87, "lower_mark_eV": -6.5, "upper_mark_eV": -3.7}, "O 2p": {"electrons_per_atom": 4.8, "centre_eV": -3.06, "lower_mark_eV": -7.0, "upper_mark_eV": -0.4}}, "shares_within_0.3_eV_of_the_valence_band_top_percent": {"O 2p": 96, "C 2p": 1, "Tb 5d": 1, "the rest": 2}, "shares_within_0.3_eV_of_the_conduction_band_bottom_percent": {"C 2p": 48, "O 2p": 41, "Tb 5d": 5, "H 1s": 1, "the rest": 5}, "shares_of_the_highest_filled_state_percent": {"O 2p": 99, "the rest": 1}, "shares_of_the_lowest_empty_state_percent": {"C 2p": 49, "O 2p": 38, "Tb 5d": 6, "H 1s": 1, "the rest": 6}}, "ground_state": {"method": "r²SCAN+rVV10", "program": "our DFT code", "energy_above_hull_meV_per_atom": 15, "magnetic_order_without_4f_moments": "none"}, "notes_on_the_results": {"notes": ["What a shell has below the lowest energy that is counted, as in the 2s bands of N, O and F, is left out, so its count can be short. That limit may run through a band here, so the marks and centres of C 2p may depend on it.", "The highest energy at which K 3p holds most of the states is −11.05 eV, and the next band begins 0.35 eV above that."]}, "run_times": {"this_property": ["Our DFT code, r²SCAN+rVV10 single point with density of states (64 atoms, 36 k-points, 315-point k-mesh for the density of states): 3.9 min on 16 vCPUs (Intel Xeon)."]}}